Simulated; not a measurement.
{"formula": "Cs2HfW3O12", "space_group": "C2", "property": "relaxed structure and formation energy", "method": {"name": "r²SCAN", "program": "our DFT code", "known_error": "On oxides and halides in our tests, it missed measured formation enthalpies by 0.07 eV per atom and volumes by 1% on average. Its competing phases and elements may have used any of our builds. Put on one zero, their energies agreed within 0.13 meV per atom in nine of ten, but about one magnetic run in fifty ended in another state."}, "notes": ["The values with spin–orbit coupling rest on a further run, with no atom moved. All the others leave it out. In our tests on six compounds, our DFT code and VASP differed by 0.01 eV per atom on average in the coupling's effect on the formation energy.", "The hull is built from a list of measured and predicted phases of these elements, in the same method. Most of those were relaxed by a learned potential and then loosely by DFT, which in a few left the potential's cell as it was.", "In our tests the cohesive energies of 22 transition metals missed by 0.4 eV per atom on average, and a compound carries its elements' errors in proportion.", "A label such as W1 counts that element's sites, in the structure's order.", "The formation energy is relative to bcc Cs, hcp Hf, bcc W and O₂ molecules.", "The relaxed crystal is itself among the listed phases, one from the Materials Project.", "In a wide-gap oxide of Ti, V, Nb, Ta, Mo or W, the gap in r²SCAN is typically 0 to 15% below the measured edge of absorption, by our tests."], "caution": "Some of these results are doubtful; see the notes after them.", "structure": {"cell": {"a": 12.866, "b": 7.459, "c": 7.364, "beta": 125.65}, "sites": [["Cs", "4c", 0.1289, 0, 0.8803], ["Hf", "2a", 0, 0.4689, 0], ["W", "2b", 0, 0.5156, 0.5], ["W", "4c", 0.2471, 0.2598, 0.5148], ["O", "4c", 0.0623, 0.4699, 0.7969], ["O", "4c", 0.1277, 0.3028, 0.5644], ["O", "4c", 0.122, 0.6722, 0.5553], ["O", "4c", 0.1344, 0.277, 0.2031], ["O", "4c", 0.1311, 0.6656, 0.203], ["O", "4c", 0.1893, 0.9826, 0.4387]], "relaxed_in": "r²SCAN", "before_relaxation": {"source": "a calculated one from the Materials Project", "space_group": "C2", "cell": {"a": 12.88, "b": 7.435, "c": 7.521, "beta": 124.77}, "sites": [["Cs", "4c", 0.1373, 0, 0.8892], ["Hf", "2a", 0, 0.4746, 0], ["W", "2b", 0, 0.4742, 0.5], ["W", "4c", 0.2499, 0.2251, 0.5003], ["O", "4c", 0.0627, 0.4706, 0.7999], ["O", "4c", 0.1231, 0.2879, 0.5546], ["O", "4c", 0.1238, 0.6571, 0.5561], ["O", "4c", 0.1313, 0.2791, 0.2002], ["O", "4c", 0.1327, 0.6662, 0.2003], ["O", "4c", 0.1916, 0.9728, 0.4447]]}}, "values": {"formation_energy_eV_per_atom": -2.652, "energy_above_hull_meV_per_atom": 0, "cohesive_energy_eV_per_atom": 6.3, "band_gap_eV": 3.4, "gap_is_direct": false, "least_direct_gap_eV": 3.41, "density_g_per_cm3": 6.87, "volume_Å3_per_atom": 15.95, "magnetic_order": "none", "formation_energy_with_spin_orbit_eV_per_atom": -2.642, "band_gap_with_spin_orbit_eV": 3.34, "least_direct_gap_with_spin_orbit_eV": 3.36, "dimensions_of_bonding": 3, "is_polar": true, "nearest_neighbours_Å": {"W–O": 1.8, "Hf–O": 2.06, "Cs–O": 3.12}, "neighbours": {"Cs": "17 O at 3.12 to 3.92 Å [1 more O at 4.02 Å]", "Hf": "6 O (2 at 2.06 and 4 at 2.07 Å) [HfO₆ octahedron]", "W1 and W2": "6 O (4 at 1.80 to 1.87 and 2 at 2.13 to 2.16 Å) [WO₆ octahedron, uneven bonds, angles 81 to 99°]", "O1 and O5": "1 W at 1.86 to 1.87 Å, 1 Hf at 2.07 Å (W–O–Hf 140 to 151°) and 2 Cs at 3.24 to 3.69 Å", "O2": "2 W at 1.80 and 2.13 Å (136° apart) and 3 Cs (1 at 3.24, 1 at 3.71 and 1 at 3.76 Å)", "O3": "2 W at 1.80 and 2.13 Å (148° apart) and 1 Cs at 3.39 Å", "O4": "1 W at 1.87 Å, 1 Hf at 2.06 Å (W–O–Hf 131°) and 2 Cs at 3.12 and 3.70 Å", "O6": "2 W at 1.80 and 2.16 Å (142° apart) and 3 Cs (1 at 3.33, 1 at 3.72 and 1 at 3.76 Å)"}, "shortest_distances_of_other_pairs_Å": {"Hf–W": 3.59, "W–W": 3.65}, "lowest_mixture_of_other_formulas": [{"formula": "Cs6W11O36", "space_group": "R-3c", "share_of_atoms": 0.736, "formation_energy_eV_per_atom": -2.405}, {"formula": "HfO2", "space_group": "P2_1/c", "share_of_atoms": 0.167, "formation_energy_eV_per_atom": -3.802, "structure_is_from": "the Materials Project"}, {"formula": "Cs2WO4", "space_group": "Pnma", "share_of_atoms": 0.097, "formation_energy_eV_per_atom": -2.377, "structure_is_from": "the Materials Project"}], "energy_above_that_mixture_meV_per_atom": -17}, "measured": ["Measured on CsHf0.5W1.5O6 (alloy, Fd-3m): band gap 3.5 eV (diffuse reflectance)."], "notes_on_the_results": {"notes": ["DFT reaches this structure both by itself and after a learned potential has taken the relaxation's first steps. No distortion of lower symmetry was looked for, except any that an order of spins or orbitals brings, so the crystal may be unstable against one.", "Through its 6 O, Hf shares corners with 6 W. Through its 6 O, each W shares corners with 2 Hf and 4 W (W–O–W 136 to 148°). That count leaves out Cs.", "Learned potentials relaxed some other structures of this formula and put them higher, and DFT didn't calculate them, so one may still be lower. The nearest is in space group R-3m, and is estimated to lie about 20 meV per atom higher.", "No moments survive from a start with parallel spins.", "The band gap is indirect, from the zone-boundary point k = (0, 0, 0.5) to the zone-boundary point k = (1, 0, 0). The least direct gap lies at the zone-boundary point k = (1, 0, 0). Here k is in the reciprocal axes of the conventional cell."]}, "run_times": {"relaxation_and_ground_state": ["The learned potential PET-MAD, first guess at the structure, which DFT may not use (18 atoms): 12 s on 4 vCPUs (AMD EPYC).", "Our DFT code, r²SCAN single point, 3 runs (18 atoms): from 10 s (24 k-points) to 22 s (3×3×3 k-mesh, spin-polarised) on 4 vCPUs (Intel Xeon), summing to 51 s.", "Our DFT code, r²SCAN single point (18 atoms, 5×5×5 k-mesh): 6 s on 16 vCPUs (AMD EPYC).", "Our DFT code, r²SCAN relaxation, 2 runs (18 atoms, 3×3×3 k-mesh): 6 s (6 steps) and 10 s (8 steps) on 16 vCPUs.", "Our DFT code, r²SCAN single point with band energies (18 atoms, 3×3×3 k-mesh, bands at 79 k-points): 8 s on 16 vCPUs (AMD EPYC).", "Our DFT code, r²SCAN single point with band energies, 2 runs (18 atoms, 3×3×3 k-mesh): 15 s (bands at 15 k-points) and 17 s (bands at 27 k-points) on 4 vCPUs (Intel Xeon).", "Our DFT code, r²SCAN+SOC single point with band energies (18 atoms, 24 k-points, bands at 10 k-points): 17 s on 16 vCPUs (Intel Xeon).", "Together these used 19 vCPU-minutes."]}}